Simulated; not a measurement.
{"formula": "LaCuSi", "space_group": "I4_1md", "property": "electric field gradients and quadrupole couplings", "method": {"name": "r²SCAN", "program": "dft", "known_error": "In our tests on 74 crystals, 83 quadrupole couplings of various elements lay typically 10% from the measured ones, and within 25% four times in five, though small ones can be far off."}, "notes": ["The gradients are for atoms at rest. Vzz is the tensor's principal value of largest size. A coupling is the size of eQVzz/h, for the isotope's tabulated quadrupole moment Q (Stone, IAEA, INDC(NDS)-0833, 2021)."], "caution": "Some of these results are doubtful; see the notes after them.", "structure": {"cell": {"a": 4.211, "c": 14.46}, "sites": [["La", "4a", 0, 0, 0], ["Cu", "4a", 0, 0, 0.4135], ["Si", "4a", 0, 0, 0.5818]], "relaxed_in": "r²SCAN", "starting_structure": "a calculated one from the Alexandria database"}, "values": {"sites": {"La": {"Vzz_1e21_V_per_m2": -6.94, "asymmetry": 0.49, "isotope": "139La", "quadrupole_coupling_size_MHz": 34.6, "highest_NQR_line_MHz": 7.22}, "Cu": {"Vzz_1e21_V_per_m2": 9.44, "asymmetry": 0.03, "Vzz_axis": "at right angles to c", "isotope": "63Cu", "quadrupole_coupling_size_MHz": 50.2, "highest_NQR_line_MHz": 25.1}, "Si": {"Vzz_1e21_V_per_m2": -0.6, "asymmetry": 0.67}}}, "ground_state": {"method": "r²SCAN", "program": "dft", "energy_above_hull_meV_per_atom": 22, "magnetic_order": "none"}, "notes_on_the_results": {"notes": ["Among the atoms of Cu, Vzz lies along 2 different directions.", "By Löwdin's projections, Cu's d orbitals hold 9.68 electrons, and dxy + dx²−y² − (dxz + dyz)/2 − dz² is −0.03, with z along the axis of Vzz. These counts move charge from anions to cations, so they compare only between sites with like neighbours, and to about 0.03 electron. A positive imbalance makes Vzz more positive, but uneven p orbitals, which aren't counted, often outweigh it.", "At La and Si, a coarser mesh of k-points may change the gradient by up to a quarter, or by 0.04 × 10²¹ V/m² where it is small.", "The remaining notes are on the crystal's structure and ground state.", "The crystal lies 22 meV per atom above another structure of this formula, a measured one (COD 1542213) in space group P6_3/mmc."]}, "run_times": {"this_property": ["r²SCAN single point with electric field gradients (6 atoms, 3,087 k-points): 26 s on 16 vCPUs (Intel Xeon).", "r²SCAN single point with electric field gradients (6 atoms, 1,728 k-points): 75 s on 4 vCPUs (Intel Xeon).", "r²SCAN single point (6 atoms, 800 k-points): 55 s on 4 vCPUs (Intel Xeon).", "Together these used 16 vCPU-minutes."]}}